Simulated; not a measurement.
{"formula": "Rb2Hg2Te2Se", "space_group": "C2/m", "property": "electric field gradients and quadrupole couplings", "method": {"name": "r²SCAN+rVV10", "program": "dft", "known_error": "These runs use's own PAW data, which differ from the ground state's."}, "notes": ["The gradients are for atoms at rest. Vzz is the tensor's principal value of largest size. A coupling is the size of eQVzz/h, for the isotope's tabulated quadrupole moment Q (Stone, IAEA, INDC(NDS)-0833, 2021).", "Spin–orbit coupling is left out, which can move the gradients at and beside Hg and Te. In our tests it moved some heavy elements' by next to nothing, and Bi's in Bi₂Se₃ by over half.", "We haven't compared a gradient at Hg with measurement, so the known error doesn't cover it.", "The remaining notes are on the crystal's structure and ground state.", "Without spin–orbit coupling, a narrow gap in r²SCAN+rVV10 of a compound of Sb, Te, Hg or Tl can be too wide as well as too narrow.", "With spin–orbit coupling a gap in r²SCAN+rVV10 is usually too narrow, so it needn't be nearer the real one than the gap without."], "values": {"sites": {"Rb": {"Vzz_1e21_V_per_m2": 4.94, "asymmetry": 0.13, "isotope": "87Rb", "quadrupole_coupling_size_MHz": 15.9, "highest_NQR_line_MHz": 7.99}, "Hg": {"Vzz_1e21_V_per_m2": 19.1, "asymmetry": 0.09, "Vzz_axis": "along c", "isotope": "201Hg", "quadrupole_coupling_size_MHz": 179, "highest_NQR_line_MHz": 89.4}, "Te": {"Vzz_1e21_V_per_m2": 23.5, "asymmetry": 0.72}, "Se": {"Vzz_1e21_V_per_m2": 42.9, "asymmetry": 0.09}}}, "structure": {"cell": {"a": 15.515, "b": 4.642, "c": 8.742, "beta": 126.49}, "sites": [["Rb", "4i", 0.4456, 0, 0.2037], ["Hg", "4i", 0.2008, 0, 0.3008], ["Te", "4i", 0.1766, 0, 0.6288], ["Se", "2a", 0, 0, 0]], "relaxed_in": "r²SCAN+rVV10", "starting_structure": "a calculated one from the Alexandria database"}, "ground_state": {"method": "r²SCAN+rVV10", "program": "dft", "energy_above_hull_meV_per_atom": 41, "magnetic_order": "none"}, "run_times": {"this_property": ["r²SCAN+rVV10 single point with electric field gradients (7 atoms, 189 k-points): 18 s on 4 vCPUs (Intel Xeon)."]}}